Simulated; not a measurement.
{"layers_of": "NH2", "formula": "H2N", "series": "Only the coverage changes.", "face": "RuAl(100)", "about": "Part of a network of reactions for the thermal atomic layer deposition of RuAl on itself. The slab was cut from the crystal at rev-vdW-DF2's lattice (a = 2.993 Å), and is 8.8 Å thick, with its lowest 57% of atoms held and Al outermost. In rev-vdW-DF2 it had the lowest surface energy of 8 endings of 5 low-index faces that aren't polar, each in its smallest cell, at chemical potentials midway between those of the film's equilibria with its two neighbouring solids. In rev-vdW-DF2's tests of this slab with Cl, CO and an adatom, a finer k-mesh than the energies' moved an energy of adsorption by up to 0.02 eV (0.9%), a wider cell (where the site was the same) by 0.02 eV (0.9%), and more held layers by 0.02 eV (1.2%), where the percentages are of those energies' mean size.", "method": "Plane-wave PAW DFT in our DFT code. rev-vdW-DF2 made the structures and vibrations, from starts that learned potentials proposed, and r²SCAN+rVV10, optB88-vdW and RPBE are single points on those structures. optB88-vdW is close kin to rev-vdW-DF2, so their agreement shows little. RPBE has no dispersion, so it binds large fragments too weakly, to the slab and to each other. A star marks what is adsorbed. Energies are electronic, with no zero-point energy unless they say so. PET-MAD ran with D3 dispersion. The slab is Al48Ru36, with its lowest 48 atoms held, in a cell of 1.07 nm² by 25 Å, with a dipole correction. Its k-mesh is 2×2 shifted for structures and 3×3 for energies, which are extrapolated from a Gaussian smearing of 0.2 eV. Each energy had a search for lower electronic states. rev-vdW-DF2's also tested for a magnet, and the other methods have spin only where it found one. Each layer is the lowest that was found with every copy whole and touching the slab, and with no atom of the slab over about 1.8 Å from its site. It has to repeat with the cell, so an order that doesn't fit is missed. Copies may not come within bonding distance, of about 1.25 single bonds, except by metal, Si or B atoms, or as bare P. Nothing here tests a layer against breaking up, or against a compound of the film.", "known_errors": ["Against 9 binding energies of H, O and small molecules on Ru, Rh and Ir, derived from measurements, the mean absolute error was 0.33 eV (29% of the mean size) in rev-vdW-DF2, 0.49 (43%) in r²SCAN+rVV10, 0.33 (29%) in optB88-vdW and 0.29 (25%) in RPBE. In rev-vdW-DF2, all of them were too strong. RPBE's error is mostly that of NH₃ and two alkanes, which it binds too weakly or not at all. In rev-vdW-DF2, 7 differences between them of over 0.2 eV (0.61 on average) were 25% off, and 100% had the right sign. So rev-vdW-DF2 missed our pass mark (0.2 eV and 25%, with differences under 50% off and 85% right in sign). Trends between faces are barely tested. No measured case had a halogen, a precursor or a large ligand, or was on Mo or a compound.", "Against the 7 densest layers seen in vacuum on Ru and Rh, the mean absolute error was 0.10 of a layer (17% of the mean size) in rev-vdW-DF2, 0.14 (23%) in r²SCAN+rVV10, 0.10 (17%) in optB88-vdW and 0.08 (14%) in RPBE. Ours end where one more molecule binds by under 30 kT, partly at assumed temperatures, and Cl's and Br's were 56% and 31% too dense in rev-vdW-DF2, though slow sticking may limit the measured ones. Against 2 measured falls of binding with coverage on Ru, the mean absolute error was 0.18 eV (41% of the mean size) in rev-vdW-DF2, 0.15 (34%) in r²SCAN+rVV10, 0.18 (40%) in optB88-vdW and 0.07 (16%) in RPBE. So rev-vdW-DF2 met our pass mark (20% in the layers, and 0.2 eV and 50% in the falls). No measured case was of a large ligand, or on Mo or a compound.", "For 42 random fragments and faces, a search twice as long from another seed differed by 0.010 eV a copy on average over 216 counts (4% of their mean change with coverage), and 0.24 at worst, where no atom of the slab had moved by over 0.8 Å. Where one had, it was 0.037 eV a copy on average over 69 counts (11% of their mean change with coverage), and 0.23 at worst.", "In 54 random cases with no spin in the narrower cells, VASP's r²SCAN+rVV10 gave the changes in a copy's mean energy with coverage within 0.011 eV of this program's on average (2.4% of their mean size), and 0.05 eV at worst."], "search": "At each count the learned potential PET-MAD began 64 to 96 relaxations, of ordered and random arrangements and of changes to the lowest. Another learned potential also ranked the lowest, with short anneals. DFT relaxed up to 4 of each count, and a lower one may exist.", "reaction": "NH3(g) → NH2* + 0.5 H2(g)", "how_to_read": "A further copy's energy is the mean for those added since the row before. Structures have z from the clean slab's highest atom. Distances between copies leave out H. Only the last listed copy vibrates, with everything else still, and it needn't be a typical one.", "clean_face_in_rev-vdW-DF2": {"sides_Å": [[10.79, 0.0], [-4.15, 9.96]], "repeats_of_its_smallest_cell": 12, "work_function_eV": 3.36, "highest_atoms_Å": "Ru 2.91 7.06 -1.26; Ru 5.40 5.40 -1.26; Ru 7.89 3.74 -1.26; Ru -1.25 6.23 -1.26; Ru 1.25 4.57 -1.26; Ru 3.74 2.91 -1.26; Ru 6.23 1.25 -1.26; Ru 4.57 9.55 -1.26; Ru -0.42 2.08 -1.26; Ru 2.08 0.42 -1.26; Ru 0.42 8.72 -1.26; Ru 7.06 7.89 -1.26; Al 2.49 9.13 0.00; Al 4.98 7.47 0.00; Al 7.47 5.81 0.00; Al -1.66 8.30 0.00; Al 0.83 6.64 0.00; Al 3.32 4.98 0.00; Al 5.81 3.32 0.00; Al 8.30 1.66 0.00; Al -0.83 4.15 0.00; Al 1.66 2.49 0.00; Al 4.15 0.83 0.00; Al 0.00 0.00 0.00"}, "layers": [{"copies": 1, "per_nm²": 0.9, "each_further_copy_eV": {"rev-vdW-DF2": -1.09, "r²SCAN+rVV10": -1.05, "optB88-vdW": -1.17, "RPBE": -0.75, "range": "0.42 eV, 41% of their mean size (0.12 eV without RPBE)", "signs": "agree"}, "in_rev-vdW-DF2": {"copies_by_their_bonds": {"N to 2 Al": 1}, "bonds_to_the_slab_Å": {"N–Al": "2.04"}, "mean_bader_charge_e": -0.88, "work_function_eV": 3.18, "largest_move_of_a_slab_atom_Å": 0.19, "the_last_copy's_wavenumbers_cm-1": "185 258 415 553 767 778 1485 3296 3386", "structure_Å": "N -0.42 7.47 1.66; H 0.04 8.16 2.27; H -0.87 6.78 2.27"}}, {"copies": 4, "per_nm²": 3.7, "each_further_copy_eV": {"rev-vdW-DF2": -1.01, "r²SCAN+rVV10": -0.97, "optB88-vdW": -1.09, "RPBE": -0.65, "range": "0.44 eV, 47% of their mean size (0.12 eV without RPBE)", "signs": "agree"}, "mean_of_all_copies_eV": {"rev-vdW-DF2": -1.03, "r²SCAN+rVV10": -0.99, "optB88-vdW": -1.11, "RPBE": -0.68}, "in_rev-vdW-DF2": {"copies_by_their_bonds": {"N to 2 Al": 4}, "bonds_to_the_slab_Å": {"N–Al": "2.04 to 2.06"}, "to_the_nearest_other_copy_Å": "4.21 to 4.73", "mean_bader_charge_e": -0.89, "work_function_eV": 2.71, "largest_move_of_a_slab_atom_Å": 0.21, "the_last_copy's_wavenumbers_cm-1": "179 246 402 545 759 764 1478 3280 3376", "structure_Å": "N 2.05 5.82 1.67; H 1.56 5.14 2.27; H 2.49 6.51 2.29; N 5.81 8.70 1.66; H 5.12 9.16 2.27; H 6.49 8.23 2.27; N 2.92 1.65 1.67; H 3.39 2.34 2.27; H 2.46 0.96 2.29; N 7.04 2.47 1.65; H 7.51 3.15 2.27; H 6.58 1.78 2.25"}}, {"copies": 6, "per_nm²": 5.6, "each_further_copy_eV": {"rev-vdW-DF2": -0.86, "r²SCAN+rVV10": -0.86, "optB88-vdW": -0.96, "RPBE": -0.47, "range": "0.49 eV, 62% of their mean size (0.10 eV without RPBE)", "signs": "agree"}, "mean_of_all_copies_eV": {"rev-vdW-DF2": -0.97, "r²SCAN+rVV10": -0.94, "optB88-vdW": -1.06, "RPBE": -0.61}, "in_rev-vdW-DF2": {"copies_by_their_bonds": {"N to 2 Al": 4, "N to 1 Al": 2}, "bonds_to_the_slab_Å": {"N–Al": "1.86 to 2.06"}, "to_the_nearest_other_copy_Å": "3.23 to 4.23", "mean_bader_charge_e": -0.86, "work_function_eV": 2.95, "largest_move_of_a_slab_atom_Å": 0.25, "the_last_copy_is_bonded": "N to 1 Al", "the_last_copy's_wavenumbers_cm-1": "135 162 268 363 496 605 1506 3392 3479", "structure_Å": "N 2.00 5.81 1.63; H 1.41 5.16 2.16; H 2.39 6.52 2.26; N 5.85 8.73 1.66; H 5.18 9.19 2.29; H 6.56 8.27 2.25; N 2.91 1.65 1.65; H 3.38 2.34 2.26; H 2.46 0.96 2.27; N -0.74 4.17 2.11; H -0.62 3.33 2.68; H -1.11 4.92 2.70; N 7.07 2.43 1.61; H 7.58 3.07 2.23; H 6.68 1.65 2.15; N 2.38 9.25 2.10; H 3.12 9.03 2.77; H 1.48 9.06 2.56"}}, {"copies": 8, "per_nm²": 7.4, "each_further_copy_eV": {"rev-vdW-DF2": -0.76, "r²SCAN+rVV10": -0.74, "optB88-vdW": -0.86, "RPBE": -0.35, "range": "0.51 eV, 75% of their mean size (0.12 eV without RPBE)", "signs": "agree"}, "mean_of_all_copies_eV": {"rev-vdW-DF2": -0.92, "r²SCAN+rVV10": -0.89, "optB88-vdW": -1.01, "RPBE": -0.54}, "in_rev-vdW-DF2": {"copies_by_their_bonds": {"N to 2 Al": 5, "N to 1 Al": 3}, "bonds_to_the_slab_Å": {"N–Al": "1.87 to 2.09"}, "to_the_nearest_other_copy_Å": "3.19 to 3.36", "mean_bader_charge_e": -0.85, "work_function_eV": 3.01, "largest_move_of_a_slab_atom_Å": 0.33, "the_last_copy_is_bonded": "N to 1 Al", "the_last_copy's_wavenumbers_cm-1": "126 134 301 352 498 586 1502 3399 3484", "structure_Å": "N 2.99 1.62 1.67; H 3.38 2.38 2.25; H 2.57 0.93 2.31; N 5.78 8.67 1.63; H 5.04 9.08 2.21; H 6.44 8.15 2.22; N 7.50 5.83 2.10; H 6.64 5.74 2.65; H 8.29 5.58 2.69; N 7.08 2.54 1.61; H 7.49 3.32 2.14; H 6.71 1.86 2.28; N -0.37 7.51 1.61; H 0.19 8.19 2.14; H -0.86 6.90 2.28; N 0.33 3.38 1.67; H 0.88 4.03 2.26; H -0.14 2.72 2.30; N 3.30 4.93 2.17; H 2.77 5.63 2.70; H 4.16 4.75 2.69; N 2.50 9.17 2.10; H 1.95 9.80 2.69; H 2.74 8.34 2.65"}}, {"copies": 10, "per_nm²": 9.3, "mean_of_all_copies_eV": {"rev-vdW-DF2": -0.82, "r²SCAN+rVV10": -0.81, "optB88-vdW": -0.92, "RPBE": -0.41}, "in_rev-vdW-DF2": {"copies_by_their_bonds": {"N to 2 Al": 6, "N to 1 Al": 4}, "bonds_to_the_slab_Å": {"N–Al": "1.88 to 2.10"}, "to_the_nearest_other_copy_Å": "2.85 to 3.16", "mean_bader_charge_e": -0.84, "work_function_eV": 3.07, "largest_move_of_a_slab_atom_Å": 0.89, "the_last_copy_is_bonded": "N to 1 Al", "the_last_copy's_wavenumbers_cm-1": "136 182 350 407 486 590 1493 3398 3487", "structure_Å": "N 0.54 3.45 1.57; H 1.19 4.17 1.96; H 0.22 2.90 2.36; N -2.69 9.23 1.75; H -2.85 8.68 2.60; H -2.10 10.04 2.01; N 3.14 5.00 2.09; H 3.21 5.90 2.58; H 3.65 4.32 2.66; N 6.81 2.63 1.67; H 6.22 2.00 2.24; H 7.21 3.36 2.27; N 2.60 9.10 2.09; H 2.04 9.79 2.59; H 2.55 8.22 2.60; N -0.22 7.34 1.68; H 0.33 7.99 2.25; H -0.63 6.64 2.32; N 9.36 0.95 1.76; H 9.77 1.62 2.41; H 8.70 0.38 2.32; N 7.46 5.81 2.09; H 6.65 5.44 2.60; H 8.29 5.61 2.65; N 5.49 8.07 1.75; H 4.72 8.35 2.37; H 6.15 7.44 2.22; N 4.05 1.05 2.08; H 4.10 0.30 2.76; H 3.68 1.88 2.53"}}, {"copies": 12, "per_nm²": 11.2, "mean_of_all_copies_eV": {"rev-vdW-DF2": -0.71, "r²SCAN+rVV10": -0.7, "optB88-vdW": -0.81, "RPBE": -0.25}, "in_rev-vdW-DF2": {"copies_by_their_bonds": {"N to 2 Al": 7, "N to 1 Al": 5}, "bonds_to_the_slab_Å": {"N–Al": "1.87 to 2.02"}, "to_the_nearest_other_copy_Å": "2.88 to 3.04", "mean_bader_charge_e": -0.84, "work_function_eV": 3.13, "largest_move_of_a_slab_atom_Å": 0.9, "the_last_copy_is_bonded": "N to 2 Al", "the_last_copy's_wavenumbers_cm-1": "174 413 423 509 781 814 1473 3288 3372", "structure_Å": "N 4.30 0.74 2.04; H 3.54 0.30 2.57; H 4.58 1.56 2.57; N -0.85 4.12 2.08; H -0.41 4.79 2.69; H -1.32 3.41 2.64; N -2.89 9.24 1.64; H -3.28 8.61 2.35; H -2.58 10.11 2.11; N 4.66 4.20 1.64; H 5.33 4.83 2.12; H 4.22 3.60 2.35; N -0.60 7.38 1.75; H -1.20 6.59 2.00; H -0.44 7.92 2.61; N 7.02 2.42 1.63; H 6.57 1.69 2.20; H 7.39 3.13 2.28; N 2.06 8.49 1.70; H 1.48 9.18 2.21; H 2.92 8.22 2.21; N 7.37 5.73 1.99; H 6.90 6.44 2.55; H 8.11 5.27 2.51; N 4.84 7.57 2.04; H 5.50 8.14 2.57; H 4.71 6.70 2.57; N 1.63 2.36 1.99; H 0.91 2.87 2.51; H 2.46 2.20 2.55; N 2.06 5.61 1.75; H 1.56 4.75 2.00; H 2.50 5.96 2.61; N 9.49 0.76 1.63; H 10.00 1.38 2.28; H 8.99 0.06 2.19"}}, {"copies": 13, "per_nm²": 12.1, "mean_of_all_copies_eV": {"rev-vdW-DF2": -0.55, "r²SCAN+rVV10": -0.54, "optB88-vdW": -0.65, "RPBE": -0.06}, "in_rev-vdW-DF2": {"copies_by_their_bonds": {"N to 2 Al": 8, "N to 1 Al": 5}, "bonds_to_the_slab_Å": {"N–Al": "1.87 to 2.01"}, "to_the_nearest_other_copy_Å": "2.59 to 3.09", "mean_bader_charge_e": -0.84, "work_function_eV": 3.04, "largest_move_of_a_slab_atom_Å": 0.7, "the_last_copy_is_bonded": "N to 2 Al", "the_last_copy's_wavenumbers_cm-1": "287 386 485 590 751 792 1520 3281 3356", "structure_Å": "N 4.35 0.69 2.02; H 3.69 0.14 2.57; H 4.59 1.52 2.58; N -0.76 4.10 2.04; H -1.40 3.53 2.60; H -0.45 4.90 2.60; N -2.92 9.14 1.67; H -3.28 8.39 2.27; H -2.57 9.90 2.27; N 4.54 4.15 1.67; H 5.09 4.77 2.28; H 3.97 3.53 2.25; N -0.75 7.25 1.71; H -1.54 6.64 1.95; H -0.50 7.75 2.57; N 7.12 2.89 1.71; H 6.76 2.46 2.57; H 7.38 3.85 1.96; N 7.35 0.25 1.55; H 6.49 0.48 2.08; H 7.89 -0.43 2.09; N 1.76 8.06 1.55; H 1.23 8.76 2.08; H 2.61 7.82 2.09; N 7.38 5.86 1.99; H 6.61 6.38 2.41; H 8.00 5.46 2.70; N 4.78 7.60 2.02; H 5.42 8.17 2.59; H 4.51 6.79 2.59; N 1.77 2.43 1.97; H 1.11 2.85 2.64; H 2.51 1.91 2.43; N 1.96 5.42 1.67; H 1.64 4.48 1.93; H 2.31 5.84 2.54; N 9.86 1.09 1.67; H 10.59 1.76 1.92; H 9.61 0.60 2.54"}}, {"copies": 14, "per_nm²": 13.0, "mean_of_all_copies_eV": {"rev-vdW-DF2": -0.42, "r²SCAN+rVV10": -0.42, "optB88-vdW": -0.51, "RPBE": 0.1}, "in_rev-vdW-DF2": {"copies_by_their_bonds": {"N to 2 Al": 9, "N to 1 Al": 4, "N to 2 Al and 1 Ru": 1}, "bonds_to_the_slab_Å": {"N–Al": "1.90 to 2.12", "N–Ru": "2.21"}, "to_the_nearest_other_copy_Å": "2.60 to 2.98", "mean_bader_charge_e": -0.84, "work_function_eV": 2.79, "largest_move_of_a_slab_atom_Å": 1.36, "the_last_copy_is_bonded": "N to 2 Al", "the_last_copy's_wavenumbers_cm-1": "296 404 483 566 776 797 1510 3262 3385", "structure_Å": "N 2.08 7.95 0.76; H 1.18 8.43 0.90; H 2.28 7.38 1.59; N 8.32 1.31 1.80; H 7.78 1.80 2.52; H 9.23 0.99 2.17; N 0.24 0.10 2.02; H 0.69 0.90 2.47; H 0.39 -0.70 2.63; N 3.17 5.07 1.96; H 2.25 5.37 2.30; H 3.87 5.30 2.66; N 5.72 0.42 2.06; H 5.97 1.35 2.43; H 5.34 -0.12 2.85; N -2.33 7.20 1.65; H -1.44 6.96 2.11; H -2.91 7.70 2.32; N 0.41 6.37 2.13; H -0.03 5.58 2.60; H 0.87 6.93 2.85; N 5.89 3.27 2.05; H 6.49 3.94 2.54; H 5.01 3.24 2.55; N 0.40 3.21 1.66; H 0.89 3.84 2.31; H -0.15 2.57 2.23; N -0.89 9.40 1.42; H -1.76 9.73 1.85; H -0.45 8.80 2.13; N 8.64 4.49 1.72; H 8.94 4.86 2.63; H 8.26 3.56 1.90; N 3.06 2.10 1.71; H 3.25 3.10 1.95; H 2.71 1.69 2.59; N 4.32 8.41 2.00; H 5.09 8.90 2.47; H 3.95 7.73 2.67; N 6.00 6.21 1.57; H 6.18 6.56 2.53; H 5.45 5.35 1.69"}}, {"copies": 15, "per_nm²": 14.0, "mean_of_all_copies_eV": {"rev-vdW-DF2": -0.26, "r²SCAN+rVV10": -0.27, "optB88-vdW": -0.34, "RPBE": 0.28}, "in_rev-vdW-DF2": {"copies_by_their_bonds": {"N to 2 Al": 6, "N to 1 Al": 6, "N to 2 Al and 1 Ru": 3}, "bonds_to_the_slab_Å": {"N–Al": "1.89 to 2.48", "N–Ru": "2.20 to 2.45"}, "to_the_nearest_other_copy_Å": "2.56 to 2.94", "mean_bader_charge_e": -0.81, "work_function_eV": 3.09, "largest_move_of_a_slab_atom_Å": 1.08, "the_last_copy_is_bonded": "N to 2 Al", "the_last_copy's_wavenumbers_cm-1": "288 357 460 621 787 912 1478 3291 3411", "structure_Å": "N 6.47 1.11 1.01; H 6.13 1.88 1.58; H 6.23 0.26 1.56; N 8.11 3.16 0.96; H 7.28 3.34 1.54; H 8.85 3.59 1.54; N 2.47 3.30 1.91; H 1.79 3.67 2.58; H 2.95 2.49 2.35; N 4.48 6.16 1.56; H 3.93 6.79 2.16; H 5.40 6.03 2.00; N 3.98 0.79 2.09; H 3.17 0.24 2.40; H 4.75 0.55 2.72; N 7.41 5.81 2.03; H 7.67 5.03 2.63; H 7.79 6.67 2.45; N 8.64 0.91 2.68; H 7.95 1.38 3.27; H 9.49 0.82 3.24; N 1.94 5.64 0.88; H 2.35 6.51 1.27; H 1.25 5.27 1.56; N -0.38 4.44 1.92; H -1.06 5.06 2.39; H -0.22 3.65 2.55; N 2.62 8.48 1.86; H 3.29 9.00 2.45; H 1.91 8.08 2.47; N 0.64 1.25 1.59; H 1.28 0.90 2.31; H -0.13 1.73 2.08; N 5.82 8.59 1.60; H 5.15 9.08 2.22; H 6.41 7.99 2.17; N -0.15 7.49 1.54; H 0.26 8.34 1.95; H -0.42 6.86 2.30; N -2.28 8.62 2.39; H -1.63 8.38 3.14; H -3.10 9.05 2.82; N 5.27 3.58 1.78; H 4.83 2.81 2.31; H 5.72 4.23 2.43"}}, {"copies": 16, "per_nm²": 14.9, "mean_of_all_copies_eV": {"rev-vdW-DF2": -0.15, "r²SCAN+rVV10": -0.16, "optB88-vdW": -0.22, "RPBE": 0.42}, "in_rev-vdW-DF2": {"copies_by_their_bonds": {"N to 1 Al": 6, "N to 2 Al": 6, "H to 1 Al; N to 2 Al and 1 Ru": 2, "N to 2 Al and 1 Ru": 2}, "bonds_to_the_slab_Å": {"H–Al": "1.94", "N–Al": "1.90 to 2.33", "N–Ru": "2.19 to 2.21"}, "to_the_nearest_other_copy_Å": "2.65 to 2.74", "mean_bader_charge_e": -0.8, "work_function_eV": 2.92, "largest_move_of_a_slab_atom_Å": 0.66, "the_last_copy_is_bonded": "N to 2 Al", "the_last_copy's_wavenumbers_cm-1": "312 413 496 661 790 940 1480 3245 3389", "structure_Å": "N 8.17 1.60 1.99; H 7.74 2.34 2.54; H 8.05 0.73 2.49; N 0.70 6.58 1.99; H 0.27 7.32 2.54; H 0.58 5.71 2.49; N 5.56 7.01 2.32; H 5.23 7.71 2.99; H 6.02 6.27 2.85; N 2.24 2.03 2.32; H 1.91 2.73 2.99; H 2.70 1.29 2.85; N -0.96 4.07 1.99; H -1.33 4.80 2.60; H -1.10 3.18 2.46; N 2.36 9.05 1.99; H 1.99 9.78 2.60; H 2.22 8.16 2.46; N 3.20 6.62 0.91; H 2.34 6.68 1.50; H 3.93 6.73 1.67; N -0.12 1.64 0.91; H -0.98 1.70 1.50; H 0.61 1.75 1.67; N -2.20 6.76 1.62; H -2.62 6.94 2.54; H -1.27 6.36 1.78; N 5.27 1.78 1.62; H 4.85 1.96 2.54; H 6.20 1.38 1.78; N 4.80 9.13 0.93; H 3.91 9.11 1.51; H 5.45 9.59 1.57; N 1.48 4.15 0.93; H 0.59 4.13 1.51; H 2.13 4.61 1.57; N -0.53 9.36 1.71; H 0.41 8.97 1.85; H -0.89 9.60 2.64; N 6.94 4.38 1.71; H 7.88 3.99 1.85; H 6.58 4.62 2.64; N -3.27 9.21 1.74; H -3.80 8.46 2.20; H -3.03 9.95 2.41; N 4.20 4.23 1.74; H 3.67 3.48 2.20; H 4.44 4.97 2.41"}}], "denser_layers": "With 17 copies PET-MAD's relaxations left no such layer: two copies came within bonding distance (28 starts); one of the slab's atoms left its site (4 starts). DFT didn't try that count. So the last row is where the search ended, and a real layer may saturate before or after it.", "whether_the_methods_agree_on_further_copies": {"margin_eV": 0.05, "on_each_member's_sign": {"agree": 4, "disagree": 0}, "on_each_pair's_order": {"agree": 6, "disagree": 0}}, "doubts": ["Some of these results are doubtful; see the notes after them."], "notes_on_the_results": {"doubts": ["With 10, 12, 14, 15 in the cell, atoms of the slab move by up to 1.4 Å, which the listed structures don't show. So those energies include a lifting of atoms or a rebuilding of the face, which wasn't searched for itself. They can lie several eV a cell above the lowest, so no further copy's energy is listed between such a row and the next."]}, "run_times": ["a search for a fragment's layers with the learned potential PET-MAD (138 atoms): 3,198 s on 16 vCPUs (AMD EPYC).", "anneals by molecular dynamics, and relaxations with a learned potential, and not DFT, 10 runs (87 to 132 atoms): 98 to 173 s each on one shared H100.", "relaxations with a learned potential, and not DFT, 10 runs (87 to 132 atoms): 1 to 3 s each on one shared H100.", "rev-vdW-DF2 relaxation of a slab in our DFT code, 40 runs (84 to 132 atoms): 28 to 177 s each on 16 vCPUs (AMD EPYC).", "rev-vdW-DF2 single point on a slab in our DFT code, with a search for lower electronic states, 12 runs (84 to 132 atoms): 19 to 364 s each on 16 vCPUs (AMD EPYC).", "r²SCAN+rVV10 single point on a slab in our DFT code, with a search for lower electronic states, 11 runs (84 to 132 atoms): 89 to 177 s each on 16 vCPUs (AMD EPYC).", "optB88-vdW single point on a slab in our DFT code, with a search for lower electronic states, 11 runs (84 to 132 atoms): 42 to 63 s each on 16 vCPUs (AMD EPYC).", "RPBE single point on a slab in our DFT code, with a search for lower electronic states, 11 runs (84 to 132 atoms): 21 to 52 s each on 16 vCPUs (AMD EPYC).", "rev-vdW-DF2 force constants of an adsorbate by finite differences in our DFT code, 10 runs (87 to 132 atoms): 271 to 357 s each on 16 vCPUs (AMD EPYC, Intel Xeon)."]}